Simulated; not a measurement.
{"formula": "KZnScF6", "space_group": "Imma", "property": "effective masses", "method": {"name": "r²SCAN without spin–orbit coupling or phonons, as the bare bands' conductivity masses, averaged over each edge's carriers at 300 K", "program": "The DFT code and BoltzTraP2 26.3.1", "known_error": "We have no test on bands as narrow as its holes', whose masses depend strongly on the functional, and whose real carriers often hop as small polarons, while in our tests the electrons' masses of 12 semiconductors were 8% off HSE06's."}, "notes": ["A carrier's mass is the harmonic mean over directions.", "The distance to the next band is the least at one k-point, among the states within 0.1 eV of the edge.", "Values are capped at 50 mₑ. A heavier mass is only rough, and the interpolation's noise can make it far too light.", "Coordinates of k are in the reciprocal axes of the conventional cell.", "The remaining notes are on the crystal's structure and ground state.", "The gap of a halide in r²SCAN is typically 25 to 35% too narrow, by our tests."], "values": {"electron_mass_mₑ": 0.63, "electron_masses_by_direction_mₑ": {"along a": 0.61, "along c": 0.63, "along b": 0.64}, "electron_density_of_states_mass_mₑ": 0.62, "effective_density_of_conduction_states_at_300_K_per_cm3": 1.2e+19, "conduction_bottom_at": "Γ", "distance_to_the_next_conduction_band_eV": 0.38, "hole_mass_mₑ": 3.7, "hole_masses_by_direction_mₑ": {"along a": 1.3, "along b": "over 50", "along c": "over 50"}, "hole_density_of_states_mass_mₑ": 8.2, "effective_density_of_valence_states_at_300_K_per_cm3": 5.9e+20, "valence_top_at": "zone-boundary point k = (0, 0, 1)", "distance_to_the_next_valence_band_eV": 0.63}, "structure": {"cell": {"a": 7.263, "b": 7.631, "c": 10.759}, "sites": [["K", "4e", 0, 0.25, 0.5551], ["Zn", "4c", 0.25, 0.25, 0.25], ["Sc", "4a", 0, 0, 0], ["F", "4e", 0, 0.25, 0.3135], ["F", "4e", 0, 0.25, 0.934], ["F", "16j", 0.2035, 0.0597, 0.1181]], "relaxed_in": "r²SCAN", "starting_structure": "a calculated one from the Alexandria database"}, "ground_state": {"method": "r²SCAN", "program": "dft", "energy_above_hull_meV_per_atom": 59, "magnetic_order": "none"}, "notes_on_the_results": {"notes": ["Holes, whose edge lies at the zone-boundary point k = (0, 0, 1): 1.27 mₑ along a, 100 along b and 180 along c, with a harmonic mean of 3.74. Their density-of-states mass, with all bands and valleys, is 8.21 mₑ. At the edge's own wavevector, the next band lies 0.71 eV lower. Among the states within 0.1 eV of the edge, that vertical distance falls to about 0.63 eV."]}, "run_times": {"this_property": ["r²SCAN single point with band energies, 5 runs (18 atoms, 45 k-points): from 9 s (bands at 38 k-points) to 27 s (bands at 240 k-points) on 16 vCPUs, summing to 96 s.", "BoltzTraP2, band interpolation and Boltzmann transport (18 atoms, 4 bands, 499 irreducible k-points): 4 s on 4 vCPUs (Intel Xeon).", "Together these used 26 vCPU-minutes."]}}